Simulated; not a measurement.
{"subject": "A step of wet etching: the Zr–O bond of Zr(OH)₃–OZr(OH)₃, attacked in water by H₃PO₄, with 3 further water molecules", "context": "The cluster is a free molecule that stands for one site of ZrO₂, with no lattice to hold it. A metal starts with at most four neighbours here, fewer than it has in many solids, and so may react far more easily than its film. Its levels include its uptake of water, which is taken to be fast, so they aren't like for like with a nonmetal's. It can take up only the case's own few waters, which it shares with any second metal, so it may still have too few. The etchant is met in hot phosphoric acid. Clusters and etchants are crossed systematically, so this needn't be a workable etch, and one step's rate isn't a film's etch rate.", "cluster_smiles": "[OH][Zr]([OH])([OH])[O:2][Zr:1]([OH])([OH])[OH]", "etchant_smiles": "[OH:3]P(O)(O)=O", "numbered_atoms": "1 is the centre, 2 leaves it, and 3 or an atom like it attacks. Protons on N, O, S and halogens are free to move, so the names are of the starting forms.", "total_charge": 0, "method": {"search": "A learned potential (OrbMol-v2), with a correction for the solvent that we fitted to DFT, searched at random for the complexes, intermediates and saddles, with protons passing directly or by way of the other molecules. It kept only paths on which the named etchant breaks the named bond, though a water may bind the centre too, and which leave the cluster's other bonds whole. So an attack by another of the molecules, on another bond or on a capping group may be faster. It also left out structures with a further bridge to a metal, which can be much lower. Most of that search ran on a quicker network that we taught to copy the potential, which then refined the lowest. A second search tried more of the waters on each metal, and other ways of sharing them and their protons, at the minima and saddles of the likelier paths, and a third did so again at those that then seemed to decide the barrier. DFT converged those that seemed clearly lower, and ωB97M-V chose among them. B3LYP-D4 binds each of a metal's ligands about 10 kJ/mol more weakly than ωB97M-V. That, and its liking for H₃O⁺, were then allowed for in choosing those forms, the paths and the side wells. All structures are closed shells, so no path by way of radicals, or of the solid's own electrons and holes, was searched.", "structures_and_vibrations": "B3LYP-D4 in PySCF, in a C-PCM continuum of water with SMD's radii (but at least 2 Å for metals), then converged the lowest candidates, followed each saddle downhill to both its ends by relaxations in short steps, and gave the vibrations, by differences of its forces. Its basis is def2-SVP on H to F, and def2-TZVP on heavier atoms without the main groups' f functions, with diffuse functions on N, chalcogens and halogens. Every structure, vibration and energy here is from DFT or beyond. ", "energies": "Final energies are single points by PySCF, in the def2-TZVPD basis with density fitting, in SMD's continuum of water at 25 °C, with SMD18's radii for Br and I and at least 2 Å for each metal. Elements past Kr have def2's scalar-relativistic core potentials, and there is no other relativity, no spin–orbit coupling and no counterpoise correction. The second continuum is C-PCM, with 1.2 times the van der Waals radii (1.32 Å for H, and at least 2.4 Å for metals) and no surface tensions. The values in a vacuum are on the same structures. There most ions with two or more negative charges don't bind their last electrons, which only the basis holds in. CCSD(T) is a composite estimate of its basis limit in a vacuum, with ωB97M-V's solvation energy added: Hartree–Fock in quadruple zeta, MP2's correlation extrapolated from triple and quadruple zeta (both by PySCF), and Psi4's DLPNO-CCSD(T) less its local MP2 in triple zeta, with its normal cut-offs, but for a tight one on pairs and looser ones on triples. The bases are jun-cc-pV(n+d)Z for H, B to F and Al to Cl, cc-pwCVnZ for the d block, and aug-cc-pwCVnZ less its highest diffuse shell for the heavier p block, with core potentials from Cu on. The d block's outer cores and the heavier p block's d shells are correlated, and other cores are frozen. On 14 small reactions of ours, the local approximation was 0.014 eV (0.6% of their mean size) from canonical CCSD(T) on average, and at most 0.04 eV (3%), and bound every complex a little too weakly.", "charges_and_bond_orders": "Charges, Wiberg's bond orders (both in intrinsic atomic orbitals) and frontier levels are ωB97M-V's in SMD. Atoms are numbered by their lines in that point's own structure, and angles are in degrees.", "free_energies": "A free energy adds to each method's energy the zero-point and thermal terms of a rigid rotor and harmonic oscillator, with Grimme's free-rotor entropy for soft modes, at 1 mol/L. Each state is the lowest arrangement that was found for it, with no symmetry number or entropy of conformers, so values are for one bond. Changes of conformer and of hydrogen bonds, the moves of protons away from an intermediate's centre or within the reactants' and products' complexes, and a metal's uptake of water are all taken to be fast.", "barriers_and_rates": "The barrier is the largest rise in free energy along the path, from the separate reactants, their complex, or any intermediate that is reached before that rise's top. B3LYP-D4, with estimated thermal terms, judges which minima off the path are so reached. But where such a minimum seemed deep enough to raise the barrier, and its way in lay within about 30 kJ/mol of that top, ωB97M-V at 25 °C settles it for all methods. Every method's barrier is along the path that is lowest by ωB97M-V, which needn't be its own lowest. Rates are Eyring's, with no tunnelling or recrossing. The continuum is that of pure water at 25 °C at every temperature, which is a rough stand-in for a hot or concentrated bath, and its own entropy is counted in the energy. Bringing molecules together costs a gas's entropy here, so a barrier from the separate reactants probably grows too fast with temperature, by roughly 15 kJ/mol in 100 K, and these rates give no reliable activation energy."}, "known_errors": "These calculations missed their check against measurements, in every method. On 31 measured rates of molecules in water, ωB97M-V's barriers are 13 kJ/mol (17%) off on average, which is over a hundredfold in rate. It orders 49 of 53 clearly different pairs of molecules' rates rightly, but its differences are about as far off as the measured ones are large. Against 19 etch rates of Si, Ge and their compounds, each taken as one site's barrier, it's 27 kJ/mol (30%) off, and orders only 16 of 21 clear pairs rightly, so it doesn't predict selectivities. Its 22 activation energies are 30 kJ/mol (51%) too low on average. No molecule tested an oxidation, fluoride's attack on Si, or any bond of Si or Ge but Si–O, and nothing tested HfO₂, ZrO₂, a low-k film or any III–V compound but AlN. For metals, ωB97M-V's barriers are 15 kJ/mol (29%) too low on average for eight exchanges on dissolved Al and Ga. Against nine etch rates of metals' oxides they are 44 (54%) too low, and order only 8 of 14 clear pairs rightly. In our own tests, three new searches in place of the one, with an earlier and less thorough way of following them up, moved 102 barriers by 4 kJ/mol (6%) on average, 13 of them by over 10, and by at most 26. Converging and vibrating the structures again in a triple-zeta basis on every atom moved 21 smaller cases' barriers by 1.2 kJ/mol (1.4%) on average, and by at most 4. The forces leave out the grid's response. Adding it, on a finer grid, moved 34 structures' free energies by 0.3 kJ/mol on average (0.4% of a typical barrier), and by at most 3.", "separate_reactants": {"about": "The zero of every level is the cluster alone at 1 mol/L, and the etchant together with its waters at 1 mol/L, each in the continuum. Its metal has taken up no more water there, so the other levels include any that it then binds.", "cluster": {"centre": "Zr6", "centre's_charge": 1.84, "centre's_neighbours": [{"atoms": "Zr6–O5", "group": "O(Zr), which leaves", "length_ang": 1.965, "bond_order": 0.93, "charge": -0.84, "hydrogen_bonds_accepted": 0}, {"atoms": "Zr6–O7", "group": "OH", "length_ang": 2.01, "bond_order": 0.8, "charge": -0.86, "hydrogen_bonds_accepted": 1, "angle_from_the_leaving_atom": 103}, {"atoms": "Zr6–O8", "group": "OH", "length_ang": 1.994, "bond_order": 0.86, "charge": -0.87, "hydrogen_bonds_accepted": 0, "angle_from_the_leaving_atom": 111}, {"atoms": "Zr6–O9", "group": "OH", "length_ang": 1.986, "bond_order": 0.89, "charge": -0.86, "hydrogen_bonds_accepted": 0, "angle_from_the_leaving_atom": 114}], "highest_filled_eV": -10.892, "lowest_empty_eV": 0.507}, "etchant_with_its_waters": {"molecules": "H₃PO₄ + 3 H₂O", "highest_filled_eV": -11.023, "imaginary_modes_counted_as_real_per_cm": ["14i"]}}, "mechanism": "binding first: the metal takes a new group, beside its waters or in place of one, and the bond breaks afterwards", "lowest_path_found": [{"point": "the reactants' complex", "molecules": "Zr₂H₁₃O₁₀⁺ + H₂PO₄⁻", "free_energy_at_25_C_kJ_per_mol": {"ωB97M-V": -84.4, "PBE0-D3(BJ)": -72.5, "r²SCAN-D4": -86.5, "LC-ωPBE-D3(BJ)": -84.7, "ωB97M-V in C-PCM": -112.6}, "energy_without_thermal_terms_by_ωB97M-V_kJ_per_mol": -169.9, "centre": "Zr6", "centre's_charge": 1.78, "centre's_neighbours": [{"atoms": "Zr6–O5", "group": "O(Zr), which leaves", "length_ang": 1.992, "bond_order": 0.84, "charge": -0.81, "hydrogen_bonds_accepted": 0}, {"atoms": "Zr6–O7", "group": "OH", "length_ang": 1.991, "bond_order": 0.86, "charge": -0.89, "hydrogen_bonds_accepted": 0, "angle_from_the_leaving_atom": 118}, {"atoms": "Zr6–O8", "group": "OH₂", "length_ang": 2.31, "bond_order": 0.31, "charge": -0.74, "hydrogen_bonds_accepted": 0, "angle_from_the_leaving_atom": 87}, {"atoms": "Zr6–O9", "group": "OH", "length_ang": 2.074, "bond_order": 0.67, "charge": -0.85, "hydrogen_bonds_accepted": 1, "angle_from_the_leaving_atom": 91}, {"atoms": "Zr6–O17", "group": "OH", "length_ang": 2.016, "bond_order": 0.83, "charge": -0.88, "hydrogen_bonds_accepted": 0, "angle_from_the_leaving_atom": 118}]}, {"point": "saddle 1", "what": "Between the two ends of its descents, Zr6–O14 forms.", "unstable_mode_per_cm": "93i", "that_mode_mostly_changes": ["Zr6–O14"], "free_energy_at_25_C_kJ_per_mol": {"ωB97M-V": -75.0, "PBE0-D3(BJ)": -63.5, "r²SCAN-D4": -79.7, "LC-ωPBE-D3(BJ)": -77.2, "ωB97M-V in C-PCM": -99.0}, "energy_without_thermal_terms_by_ωB97M-V_kJ_per_mol": -158.8, "centre": "Zr6", "centre's_charge": 1.79, "centre's_neighbours": [{"atoms": "Zr6–O5", "group": "O(Zr), which leaves", "length_ang": 1.988, "bond_order": 0.85, "charge": -0.81, "hydrogen_bonds_accepted": 0}, {"atoms": "Zr6–O7", "group": "OH", "length_ang": 1.978, "bond_order": 0.94, "charge": -0.83, "hydrogen_bonds_accepted": 0, "angle_from_the_leaving_atom": 118}, {"atoms": "Zr6–O8", "group": "OH₂", "length_ang": 2.211, "bond_order": 0.41, "charge": -0.73, "hydrogen_bonds_accepted": 0, "angle_from_the_leaving_atom": 89}, {"atoms": "Zr6–O9", "group": "OH₂", "length_ang": 2.246, "bond_order": 0.38, "charge": -0.72, "hydrogen_bonds_accepted": 0, "angle_from_the_leaving_atom": 86}, {"atoms": "Zr6–O14", "group": "O(P)", "length_ang": 3.093, "bond_order": 0.07, "charge": -1.03, "hydrogen_bonds_accepted": 2, "angle_from_the_leaving_atom": 74}, {"atoms": "Zr6–O17", "group": "OH", "length_ang": 1.999, "bond_order": 0.86, "charge": -0.89, "hydrogen_bonds_accepted": 0, "angle_from_the_leaving_atom": 132}]}, {"point": "intermediate 1", "what": "an intermediate with the bond whole, and a new group other than water on the metal", "molecules": "Zr₂H₁₅PO₁₄", "free_energy_at_25_C_kJ_per_mol": {"ωB97M-V": -133.0, "PBE0-D3(BJ)": -106.5, "r²SCAN-D4": -125.6, "LC-ωPBE-D3(BJ)": -129.7, "ωB97M-V in C-PCM": -172.3}, "energy_without_thermal_terms_by_ωB97M-V_kJ_per_mol": -213.9, "centre": "Zr6", "centre's_charge": 1.69, "centre's_neighbours": [{"atoms": "Zr6–O5", "group": "O(Zr), which leaves", "length_ang": 1.989, "bond_order": 0.86, "charge": -0.8, "hydrogen_bonds_accepted": 0}, {"atoms": "Zr6–O7", "group": "OH₂", "length_ang": 2.386, "bond_order": 0.25, "charge": -0.72, "hydrogen_bonds_accepted": 0, "angle_from_the_leaving_atom": 166}, {"atoms": "Zr6–O8", "group": "OH", "length_ang": 2.006, "bond_order": 0.85, "charge": -0.86, "hydrogen_bonds_accepted": 0, "angle_from_the_leaving_atom": 102}, {"atoms": "Zr6–O9", "group": "OH₂", "length_ang": 2.369, "bond_order": 0.27, "charge": -0.74, "hydrogen_bonds_accepted": 0, "angle_from_the_leaving_atom": 88}, {"atoms": "Zr6–O13", "group": "O(P)", "length_ang": 2.131, "bond_order": 0.53, "charge": -0.98, "hydrogen_bonds_accepted": 0, "angle_from_the_leaving_atom": 93}, {"atoms": "Zr6–O17", "group": "OH", "length_ang": 2.006, "bond_order": 0.85, "charge": -0.86, "hydrogen_bonds_accepted": 0, "angle_from_the_leaving_atom": 100}]}, {"point": "saddle 2", "what": "Between the two ends of its descents, H31 moves from O14 to O5.", "unstable_mode_per_cm": "951i", "that_mode_mostly_changes": ["O5–H31", "O14–H31"], "free_energy_at_25_C_kJ_per_mol": {"ωB97M-V": -111.9, "PBE0-D3(BJ)": -89.7, "r²SCAN-D4": -111.6, "LC-ωPBE-D3(BJ)": -112.2, "ωB97M-V in C-PCM": -138.7}, "energy_without_thermal_terms_by_ωB97M-V_kJ_per_mol": -198.7, "centre": "Zr6", "centre's_charge": 1.73, "centre's_neighbours": [{"atoms": "Zr6–O5", "group": "O(Zr), which leaves", "length_ang": 2.137, "bond_order": 0.53, "charge": -0.84, "hydrogen_bonds_accepted": 1}, {"atoms": "Zr6–O7", "group": "OH₂", "length_ang": 2.34, "bond_order": 0.29, "charge": -0.73, "hydrogen_bonds_accepted": 0, "angle_from_the_leaving_atom": 86}, {"atoms": "Zr6–O8", "group": "OH", "length_ang": 1.993, "bond_order": 0.9, "charge": -0.83, "hydrogen_bonds_accepted": 0, "angle_from_the_leaving_atom": 167}, {"atoms": "Zr6–O9", "group": "OH", "length_ang": 1.998, "bond_order": 0.88, "charge": -0.85, "hydrogen_bonds_accepted": 0, "angle_from_the_leaving_atom": 94}, {"atoms": "Zr6–O10", "group": "O(P)", "length_ang": 2.091, "bond_order": 0.61, "charge": -0.96, "hydrogen_bonds_accepted": 0, "angle_from_the_leaving_atom": 84}, {"atoms": "Zr6–O17", "group": "OH₂", "length_ang": 2.25, "bond_order": 0.36, "charge": -0.72, "hydrogen_bonds_accepted": 0, "angle_from_the_leaving_atom": 81}], "other_changing_bonds": [{"atoms": "O5–H31", "length_ang": 1.247, "bond_order": 0.37}, {"atoms": "O14–H31", "length_ang": 1.188, "bond_order": 0.44}]}, {"point": "intermediate 2", "what": "an intermediate with the bond whole, and a new group other than water on the metal", "molecules": "Zr₂H₁₅PO₁₄", "free_energy_at_25_C_kJ_per_mol": {"ωB97M-V": -124.9, "PBE0-D3(BJ)": -98.7, "r²SCAN-D4": -117.7, "LC-ωPBE-D3(BJ)": -123.6, "ωB97M-V in C-PCM": -155.7}, "energy_without_thermal_terms_by_ωB97M-V_kJ_per_mol": -214.5, "centre": "Zr6", "centre's_charge": 1.74, "centre's_neighbours": [{"atoms": "Zr6–O5", "group": "OH(Zr), which leaves", "length_ang": 2.19, "bond_order": 0.46, "charge": -0.82, "hydrogen_bonds_accepted": 0}, {"atoms": "Zr6–O7", "group": "OH", "length_ang": 1.985, "bond_order": 0.92, "charge": -0.83, "hydrogen_bonds_accepted": 0, "angle_from_the_leaving_atom": 158}, {"atoms": "Zr6–O8", "group": "OH₂", "length_ang": 2.251, "bond_order": 0.37, "charge": -0.71, "hydrogen_bonds_accepted": 0, "angle_from_the_leaving_atom": 79}, {"atoms": "Zr6–O9", "group": "OH₂", "length_ang": 2.399, "bond_order": 0.25, "charge": -0.71, "hydrogen_bonds_accepted": 1, "angle_from_the_leaving_atom": 78}, {"atoms": "Zr6–O13", "group": "O(P)", "length_ang": 2.073, "bond_order": 0.66, "charge": -0.95, "hydrogen_bonds_accepted": 0, "angle_from_the_leaving_atom": 83}, {"atoms": "Zr6–O17", "group": "OH", "length_ang": 1.981, "bond_order": 0.92, "charge": -0.83, "hydrogen_bonds_accepted": 0, "angle_from_the_leaving_atom": 99}]}, {"point": "saddle 3", "what": "Between the two ends of its descents, Zr6–O5 breaks.", "unstable_mode_per_cm": "96i", "that_mode_mostly_changes": ["O5–Zr6"], "free_energy_at_25_C_kJ_per_mol": {"ωB97M-V": -84.4, "PBE0-D3(BJ)": -64.4, "r²SCAN-D4": -82.2, "LC-ωPBE-D3(BJ)": -84.6, "ωB97M-V in C-PCM": -115.3}, "energy_without_thermal_terms_by_ωB97M-V_kJ_per_mol": -168.2, "centre": "Zr6", "centre's_charge": 1.76, "centre's_neighbours": [{"atoms": "Zr6–O5", "group": "OH(Zr), which leaves", "length_ang": 2.93, "bond_order": 0.09, "charge": -0.82, "hydrogen_bonds_accepted": 1}, {"atoms": "Zr6–O7", "group": "OH", "length_ang": 1.992, "bond_order": 0.9, "charge": -0.84, "hydrogen_bonds_accepted": 0, "angle_from_the_leaving_atom": 166}, {"atoms": "Zr6–O8", "group": "OH", "length_ang": 1.988, "bond_order": 0.9, "charge": -0.84, "hydrogen_bonds_accepted": 0, "angle_from_the_leaving_atom": 73}, {"atoms": "Zr6–O9", "group": "OH", "length_ang": 2.032, "bond_order": 0.74, "charge": -0.84, "hydrogen_bonds_accepted": 1, "angle_from_the_leaving_atom": 79}, {"atoms": "Zr6–O10", "group": "O(P)", "length_ang": 2.102, "bond_order": 0.57, "charge": -0.97, "hydrogen_bonds_accepted": 0, "angle_from_the_leaving_atom": 100}, {"atoms": "Zr6–O17", "group": "OH₂", "length_ang": 2.268, "bond_order": 0.35, "charge": -0.74, "hydrogen_bonds_accepted": 0, "angle_from_the_leaving_atom": 59}]}, {"point": "the products' complex", "molecules": "ZrH₆PO₈⁻ + ZrH₉O₆⁺", "free_energy_at_25_C_kJ_per_mol": {"ωB97M-V": -114.4, "PBE0-D3(BJ)": -91.0, "r²SCAN-D4": -106.9, "LC-ωPBE-D3(BJ)": -115.1, "ωB97M-V in C-PCM": -148.3}, "energy_without_thermal_terms_by_ωB97M-V_kJ_per_mol": -189.2, "centre": "Zr6", "centre's_charge": 1.72, "centre's_neighbours": [{"atoms": "Zr6–O5", "group": "OH₂(Zr), which leaves", "length_ang": 4.199, "bond_order": 0, "charge": -0.73, "hydrogen_bonds_accepted": 0}, {"atoms": "Zr6–O7", "group": "OH₂", "length_ang": 2.328, "bond_order": 0.29, "charge": -0.73, "hydrogen_bonds_accepted": 0}, {"atoms": "Zr6–O8", "group": "OH", "length_ang": 2.003, "bond_order": 0.86, "charge": -0.86, "hydrogen_bonds_accepted": 0}, {"atoms": "Zr6–O9", "group": "OH", "length_ang": 1.985, "bond_order": 0.91, "charge": -0.84, "hydrogen_bonds_accepted": 0}, {"atoms": "Zr6–O10", "group": "O(P)", "length_ang": 2.245, "bond_order": 0.39, "charge": -0.98, "hydrogen_bonds_accepted": 1}, {"atoms": "Zr6–O14", "group": "O(P)", "length_ang": 2.193, "bond_order": 0.48, "charge": -1.01, "hydrogen_bonds_accepted": 0}, {"atoms": "Zr6–O17", "group": "OH", "length_ang": 2.074, "bond_order": 0.65, "charge": -0.84, "hydrogen_bonds_accepted": 1}], "imaginary_modes_counted_as_real_per_cm": ["66i"]}], "barrier": {"at_25_C_kJ_per_mol": {"ωB97M-V": 54.5, "PBE0-D3(BJ)": 51.5, "r²SCAN-D4": 49.5, "LC-ωPBE-D3(BJ)": 55.0, "ωB97M-V in C-PCM": 58.5}, "range_over_the_methods_kJ_per_mol": 9.0, "that_range_as_percent_of_ωB97M-V's_barrier": 17, "by_ωB97M-V_it_runs": "from intermediate 5, a side well that is reached more easily than that top, to saddle 3", "its_parts_by_ωB97M-V_kJ_per_mol": {"energy_in_a_vacuum": 57.1, "the_continuum": -0.6, "zero_point_energy": -2.4, "thermal_enthalpy": -0.4, "minus_T_times_entropy": 0.9}, "the_same_rise_by_the_structures'_B3LYP-D4_kJ_per_mol": 39.9}, "rates": [{"celsius": 25, "barrier_by_ωB97M-V_kJ_per_mol": 54.5, "log10_of_the_rate_per_second_with_1_mol_per_L_of_etchant": {"ωB97M-V": 3.2, "PBE0-D3(BJ)": 3.8, "r²SCAN-D4": 4.1, "LC-ωPBE-D3(BJ)": 3.2, "ωB97M-V in C-PCM": 2.5}}, {"celsius": 80, "barrier_by_ωB97M-V_kJ_per_mol": 54.6, "log10_of_the_rate_per_second_with_1_mol_per_L_of_etchant": {"ωB97M-V": 4.8, "PBE0-D3(BJ)": 5.2, "r²SCAN-D4": 5.6, "LC-ωPBE-D3(BJ)": 4.7, "ωB97M-V in C-PCM": 4.2}}, {"celsius": 160, "barrier_by_ωB97M-V_kJ_per_mol": 54.7, "log10_of_the_rate_per_second_with_1_mol_per_L_of_etchant": {"ωB97M-V": 6.4, "PBE0-D3(BJ)": 6.7, "r²SCAN-D4": 7.0, "LC-ωPBE-D3(BJ)": 6.3, "ωB97M-V in C-PCM": 5.6}}], "another_path": {"mechanism": "binding first: the metal takes a new group, beside its waters or in place of one, and the bond breaks afterwards", "points": ["the reactants' complex", "saddle 1", "intermediate 1", "saddle 2", "intermediate 2", {"point": "saddle 4", "what": "Between the two ends of its descents, H31 moves from O14 to O5.", "unstable_mode_per_cm": "598i", "that_mode_mostly_changes": ["O14–H31", "O5–H31"], "free_energy_at_25_C_kJ_per_mol": {"ωB97M-V": -108.4, "PBE0-D3(BJ)": -90.1, "r²SCAN-D4": -111.7, "LC-ωPBE-D3(BJ)": -111.8, "ωB97M-V in C-PCM": -130.0}, "energy_without_thermal_terms_by_ωB97M-V_kJ_per_mol": -190.6, "note": "By ωB97M-V, with the thermal terms, it lies under a neighbouring minimum, and so is no barrier from that side.", "centre": "Zr6", "centre's_charge": 1.75, "centre's_neighbours": [{"atoms": "Zr6–O5", "group": "OH₂(Zr), which leaves", "length_ang": 2.38, "bond_order": 0.26, "charge": -0.74, "hydrogen_bonds_accepted": 0}, {"atoms": "Zr6–O7", "group": "OH₂", "length_ang": 2.226, "bond_order": 0.39, "charge": -0.72, "hydrogen_bonds_accepted": 0, "angle_from_the_leaving_atom": 79}, {"atoms": "Zr6–O8", "group": "OH", "length_ang": 1.98, "bond_order": 0.94, "charge": -0.82, "hydrogen_bonds_accepted": 0, "angle_from_the_leaving_atom": 174}, {"atoms": "Zr6–O9", "group": "OH", "length_ang": 1.964, "bond_order": 0.97, "charge": -0.81, "hydrogen_bonds_accepted": 0, "angle_from_the_leaving_atom": 87}, {"atoms": "Zr6–O10", "group": "O(P)", "length_ang": 2.059, "bond_order": 0.67, "charge": -0.94, "hydrogen_bonds_accepted": 0, "angle_from_the_leaving_atom": 80}, {"atoms": "Zr6–O17", "group": "OH₂", "length_ang": 2.254, "bond_order": 0.35, "charge": -0.73, "hydrogen_bonds_accepted": 0, "angle_from_the_leaving_atom": 85}], "other_changing_bonds": [{"atoms": "O5–H31", "length_ang": 1.172, "bond_order": 0.45}, {"atoms": "O14–H31", "length_ang": 1.251, "bond_order": 0.38}]}, {"point": "intermediate 3", "what": "an intermediate with the bond whole, and a new group other than water on the metal", "molecules": "Zr₂H₁₅PO₁₄", "free_energy_at_25_C_kJ_per_mol": {"ωB97M-V": -99.8, "PBE0-D3(BJ)": -80.7, "r²SCAN-D4": -100.1, "LC-ωPBE-D3(BJ)": -101.9, "ωB97M-V in C-PCM": -117.2}, "energy_without_thermal_terms_by_ωB97M-V_kJ_per_mol": -190.5, "centre": "Zr6", "centre's_charge": 1.74, "centre's_neighbours": [{"atoms": "Zr6–O5", "group": "OH₂(Zr), which leaves", "length_ang": 2.448, "bond_order": 0.21, "charge": -0.7, "hydrogen_bonds_accepted": 0}, {"atoms": "Zr6–O7", "group": "OH₂", "length_ang": 2.228, "bond_order": 0.39, "charge": -0.72, "hydrogen_bonds_accepted": 0, "angle_from_the_leaving_atom": 76}, {"atoms": "Zr6–O8", "group": "OH", "length_ang": 1.981, "bond_order": 0.93, "charge": -0.82, "hydrogen_bonds_accepted": 0, "angle_from_the_leaving_atom": 174}, {"atoms": "Zr6–O9", "group": "OH", "length_ang": 1.95, "bond_order": 1.0, "charge": -0.79, "hydrogen_bonds_accepted": 0, "angle_from_the_leaving_atom": 86}, {"atoms": "Zr6–O10", "group": "O(P)", "length_ang": 2.041, "bond_order": 0.7, "charge": -0.94, "hydrogen_bonds_accepted": 0, "angle_from_the_leaving_atom": 79}, {"atoms": "Zr6–O17", "group": "OH₂", "length_ang": 2.244, "bond_order": 0.36, "charge": -0.73, "hydrogen_bonds_accepted": 0, "angle_from_the_leaving_atom": 85}]}, {"point": "saddle 5", "what": "Between the two ends of its descents, Zr6–O5 breaks.", "unstable_mode_per_cm": "136i", "that_mode_mostly_changes": ["O5–Zr6"], "free_energy_at_25_C_kJ_per_mol": {"ωB97M-V": -80.3, "PBE0-D3(BJ)": -62.4, "r²SCAN-D4": -80.2, "LC-ωPBE-D3(BJ)": -81.3, "ωB97M-V in C-PCM": -99.2}, "energy_without_thermal_terms_by_ωB97M-V_kJ_per_mol": -172.6, "centre": "Zr6", "centre's_charge": 1.78, "centre's_neighbours": [{"atoms": "Zr6–O5", "group": "OH₂(Zr), which leaves", "length_ang": 3.29, "bond_order": 0.03, "charge": -0.71, "hydrogen_bonds_accepted": 0}, {"atoms": "Zr6–O7", "group": "OH₂", "length_ang": 2.248, "bond_order": 0.37, "charge": -0.72, "hydrogen_bonds_accepted": 0, "angle_from_the_leaving_atom": 67}, {"atoms": "Zr6–O8", "group": "OH", "length_ang": 2.07, "bond_order": 0.66, "charge": -0.85, "hydrogen_bonds_accepted": 1, "angle_from_the_leaving_atom": 89}, {"atoms": "Zr6–O9", "group": "OH", "length_ang": 1.979, "bond_order": 0.94, "charge": -0.83, "hydrogen_bonds_accepted": 0, "angle_from_the_leaving_atom": 173}, {"atoms": "Zr6–O10", "group": "O(P)", "length_ang": 2.044, "bond_order": 0.68, "charge": -0.94, "hydrogen_bonds_accepted": 0, "angle_from_the_leaving_atom": 75}, {"atoms": "Zr6–O17", "group": "OH", "length_ang": 2.003, "bond_order": 0.85, "charge": -0.86, "hydrogen_bonds_accepted": 0, "angle_from_the_leaving_atom": 71}]}, "the products' complex"], "barrier_at_25_C_kJ_per_mol": {"ωB97M-V": 58.7, "PBE0-D3(BJ)": 53.5, "r²SCAN-D4": 51.5, "LC-ωPBE-D3(BJ)": 58.3, "ωB97M-V in C-PCM": 74.6}}, "other_minima": [{"point": "intermediate 4", "what": "an intermediate with the bond whole, and a new group other than water on the metal", "molecules": "Zr₂H₁₃PO₁₃ + H₂O", "free_energy_at_25_C_kJ_per_mol": {"ωB97M-V": -135.6, "PBE0-D3(BJ)": -113.7, "r²SCAN-D4": -131.7, "LC-ωPBE-D3(BJ)": -133.0, "ωB97M-V in C-PCM": -169.9}, "energy_without_thermal_terms_by_ωB97M-V_kJ_per_mol": -229.4, "centre": "Zr6", "centre's_charge": 1.7, "centre's_neighbours": [{"atoms": "Zr6–O5", "group": "O(Zr), which leaves", "length_ang": 1.995, "bond_order": 0.86, "charge": -0.8, "hydrogen_bonds_accepted": 0}, {"atoms": "Zr6–O4", "group": "OH", "length_ang": 1.995, "bond_order": 0.88, "charge": -0.85, "hydrogen_bonds_accepted": 0, "angle_from_the_leaving_atom": 101}, {"atoms": "Zr6–O7", "group": "OH₂", "length_ang": 2.315, "bond_order": 0.3, "charge": -0.73, "hydrogen_bonds_accepted": 0, "angle_from_the_leaving_atom": 173}, {"atoms": "Zr6–O10", "group": "O(P)", "length_ang": 2.269, "bond_order": 0.37, "charge": -0.99, "hydrogen_bonds_accepted": 1, "angle_from_the_leaving_atom": 93}, {"atoms": "Zr6–O13", "group": "O(P)", "length_ang": 2.196, "bond_order": 0.47, "charge": -1.01, "hydrogen_bonds_accepted": 0, "angle_from_the_leaving_atom": 93}, {"atoms": "Zr6–O17", "group": "OH", "length_ang": 2.066, "bond_order": 0.68, "charge": -0.85, "hydrogen_bonds_accepted": 1, "angle_from_the_leaving_atom": 89}]}, {"point": "intermediate 5", "what": "an intermediate with the bond whole, and a new group other than water on the metal", "molecules": "Zr₂H₁₃PO₁₃ + H₂O", "free_energy_at_25_C_kJ_per_mol": {"ωB97M-V": -139.0, "PBE0-D3(BJ)": -115.9, "r²SCAN-D4": -131.2, "LC-ωPBE-D3(BJ)": -139.6, "ωB97M-V in C-PCM": -173.8}, "energy_without_thermal_terms_by_ωB97M-V_kJ_per_mol": -224.7, "centre": "Zr6", "centre's_charge": 1.75, "centre's_neighbours": [{"atoms": "Zr6–O5", "group": "OH(Zr), which leaves", "length_ang": 2.113, "bond_order": 0.56, "charge": -0.79, "hydrogen_bonds_accepted": 0}, {"atoms": "Zr6–O7", "group": "OH₂", "length_ang": 2.255, "bond_order": 0.37, "charge": -0.71, "hydrogen_bonds_accepted": 0, "angle_from_the_leaving_atom": 174}, {"atoms": "Zr6–O8", "group": "OH", "length_ang": 1.964, "bond_order": 0.97, "charge": -0.8, "hydrogen_bonds_accepted": 0, "angle_from_the_leaving_atom": 97}, {"atoms": "Zr6–O10", "group": "O(P)", "length_ang": 2.18, "bond_order": 0.49, "charge": -1.0, "hydrogen_bonds_accepted": 0, "angle_from_the_leaving_atom": 88}, {"atoms": "Zr6–O13", "group": "O(P)", "length_ang": 2.238, "bond_order": 0.39, "charge": -0.99, "hydrogen_bonds_accepted": 1, "angle_from_the_leaving_atom": 92}, {"atoms": "Zr6–O17", "group": "OH", "length_ang": 2.042, "bond_order": 0.73, "charge": -0.84, "hydrogen_bonds_accepted": 1, "angle_from_the_leaving_atom": 89}], "imaginary_modes_counted_as_real_per_cm": ["28i"]}], "ways_into_side_wells": [{"from": "intermediate 2", "to": "intermediate 5", "point": "saddle 6", "what": "Between the two ends of its descents, Zr6–O10 forms.", "unstable_mode_per_cm": "391i", "that_mode_mostly_changes": ["Zr6–O10"], "free_energy_at_25_C_kJ_per_mol": {"ωB97M-V": -118.5, "PBE0-D3(BJ)": -92.9, "r²SCAN-D4": -110.6, "LC-ωPBE-D3(BJ)": -117.2, "ωB97M-V in C-PCM": -156.3}, "energy_without_thermal_terms_by_ωB97M-V_kJ_per_mol": -204.2, "centre": "Zr6", "centre's_charge": 1.76, "centre's_neighbours": [{"atoms": "Zr6–O5", "group": "OH(Zr), which leaves", "length_ang": 2.162, "bond_order": 0.49, "charge": -0.83, "hydrogen_bonds_accepted": 0}, {"atoms": "Zr6–O7", "group": "OH", "length_ang": 1.973, "bond_order": 0.94, "charge": -0.82, "hydrogen_bonds_accepted": 0, "angle_from_the_leaving_atom": 155}, {"atoms": "Zr6–O8", "group": "OH", "length_ang": 1.966, "bond_order": 0.96, "charge": -0.81, "hydrogen_bonds_accepted": 0, "angle_from_the_leaving_atom": 99}, {"atoms": "Zr6–O10", "group": "O(P)", "length_ang": 2.646, "bond_order": 0.17, "charge": -1.03, "hydrogen_bonds_accepted": 1, "angle_from_the_leaving_atom": 78}, {"atoms": "Zr6–O13", "group": "O(P)", "length_ang": 2.119, "bond_order": 0.57, "charge": -0.97, "hydrogen_bonds_accepted": 0, "angle_from_the_leaving_atom": 87}, {"atoms": "Zr6–O17", "group": "OH₂", "length_ang": 2.216, "bond_order": 0.41, "charge": -0.71, "hydrogen_bonds_accepted": 0, "angle_from_the_leaving_atom": 79}]}, {"from": "intermediate 1", "to": "intermediate 4", "point": "saddle 7", "what": "Between the two ends of its descents, Zr6–O10 forms.", "unstable_mode_per_cm": "428i", "that_mode_mostly_changes": ["Zr6–O10"], "free_energy_at_25_C_kJ_per_mol": {"ωB97M-V": -117.3, "PBE0-D3(BJ)": -99.1, "r²SCAN-D4": -115.9, "LC-ωPBE-D3(BJ)": -115.5, "ωB97M-V in C-PCM": -148.3}, "energy_without_thermal_terms_by_ωB97M-V_kJ_per_mol": -206.4, "centre": "Zr6", "centre's_charge": 1.75, "centre's_neighbours": [{"atoms": "Zr6–O5", "group": "O(Zr), which leaves", "length_ang": 1.988, "bond_order": 0.88, "charge": -0.79, "hydrogen_bonds_accepted": 0}, {"atoms": "Zr6–O7", "group": "OH₂", "length_ang": 2.289, "bond_order": 0.33, "charge": -0.73, "hydrogen_bonds_accepted": 0, "angle_from_the_leaving_atom": 163}, {"atoms": "Zr6–O8", "group": "OH", "length_ang": 1.98, "bond_order": 0.92, "charge": -0.83, "hydrogen_bonds_accepted": 0, "angle_from_the_leaving_atom": 103}, {"atoms": "Zr6–O10", "group": "O(P)", "length_ang": 2.845, "bond_order": 0.12, "charge": -1.05, "hydrogen_bonds_accepted": 1, "angle_from_the_leaving_atom": 85}, {"atoms": "Zr6–O13", "group": "O(P)", "length_ang": 2.103, "bond_order": 0.59, "charge": -0.98, "hydrogen_bonds_accepted": 0, "angle_from_the_leaving_atom": 92}, {"atoms": "Zr6–O17", "group": "OH", "length_ang": 2.057, "bond_order": 0.69, "charge": -0.85, "hydrogen_bonds_accepted": 1, "angle_from_the_leaving_atom": 90}]}], "net_reaction": {"about": "That bond's reaction with the neutral reagent, between separate molecules in the continuum with no explicit water, each at 1 mol/L but for water, which is pure. Against eight measured equilibria, ωB97M-V's net reactions are 28 kJ/mol (109%) too favourable for the four in which HF replaces a borate's OH, and 6 (47%) off on average for the rest.", "smiles": "O=P(O)(O)O + [OH][Zr]([OH])([OH])[O][Zr]([OH])([OH])[OH] >> O=P(O)(O)[O][Zr]([OH])([OH])[OH] + [OH][Zr]([OH])([OH])[OH]", "free_energy_at_25_C_kJ_per_mol": {"ωB97M-V": -19.7, "PBE0-D3(BJ)": -18.8, "r²SCAN-D4": -15.9, "LC-ωPBE-D3(BJ)": -23.1, "CCSD(T)": -13.1, "ωB97M-V in C-PCM": -10.2}, "energy_without_thermal_terms_by_ωB97M-V_kJ_per_mol": -13.8}, "other_saddles_or_held_points": {"about": "These are the structures' own B3LYP-D4 energies, with no thermal terms, above the reactants' complex. None is on the paths above.", "list": [{"between": ["intermediate 1", "an intermediate with the bond whole, and a new group other than water on the metal"], "is_a_saddle": true, "energy_kJ_per_mol": 1.1, "changing_bonds_ang": ["Zr–O 2.87"]}, {"between": ["intermediate 1", "an intermediate with the bond whole, and a new group other than water on the metal"], "is_a_saddle": true, "energy_kJ_per_mol": 7.0, "changing_bonds_ang": ["O–H 1.24", "O–H 1.18"]}, {"between": ["intermediate 2", "an intermediate with the bond whole, and a new group other than water on the metal"], "is_a_saddle": true, "energy_kJ_per_mol": 20.3, "changing_bonds_ang": ["O–H 1.20", "O–H 1.23"]}, {"between": ["the reactants' complex", "an intermediate with the bond whole, and a new group other than water on the metal"], "is_a_saddle": true, "energy_kJ_per_mol": 21.2, "changing_bonds_ang": ["Zr–O 3.19"]}, {"between": ["the reactants' complex", "an intermediate with the bond whole, and a new group other than water on the metal"], "is_a_saddle": true, "energy_kJ_per_mol": 23.5, "changing_bonds_ang": ["Zr–O 3.22"]}, {"between": ["intermediate 5", "intermediate 4"], "is_a_saddle": true, "energy_kJ_per_mol": 23.6, "changing_bonds_ang": ["O–H 1.66", "O–H 1.35", "O–H 1.12"]}, {"between": ["intermediate 5", "an intermediate with the bond whole, and a new group other than water on the metal"], "is_a_saddle": true, "energy_kJ_per_mol": 29.6, "changing_bonds_ang": ["O–H 1.51", "O–H 1.65", "O–H 1.13", "O–H 1.31", "O–H 1.04"]}]}, "starts_in_the_search": 9972, "series": ["M(OH)₃–OM(OH)₃, in which what changes is the element M", "Zr(OH)₃–OZr(OH)₃ with each etchant"], "structures_ang": {"the separate cluster": ["O -2.193 0.197 0.410", "Zr -0.830 1.626 0.613", "O -0.705 2.315 2.484", "O -1.152 3.175 -0.607", "O 0.803 0.642 0.095", "Zr 1.154 -1.198 -0.498", "O -0.678 -2.026 -0.481", "O 2.355 -2.143 0.782", "O 2.017 -1.304 -2.283", "H -1.859 -0.671 0.086", "H -0.730 1.782 3.292", "H -1.416 3.128 -1.537", "H -1.011 -2.685 -1.108", "H 2.250 -2.194 1.743", "H 1.997 -0.644 -2.992"], "the reactants' complex": ["O 2.089 -0.381 -2.102", "Zr 0.064 0.595 -1.757", "O -0.508 0.379 -3.642", "O -1.416 1.833 -1.064", "O -0.466 -1.094 -0.926", "Zr 0.230 -2.412 0.396", "O 0.807 -1.721 2.171", "O -1.867 -2.341 1.362", "O 2.082 -2.405 -0.536", "O -1.998 2.252 1.390", "P -1.543 1.163 2.446", "O -1.849 1.897 3.843", "O -2.437 -0.044 2.428", "O -0.056 0.909 2.315", "O 1.283 2.430 -2.575", "O 1.189 1.342 0.086", "O -0.171 -4.365 0.099", "H 2.900 0.148 -2.073", "H -0.392 0.844 -4.481", "H -1.752 2.066 0.410", "H 0.546 -0.790 2.368", "H -2.613 -2.590 0.795", "H 2.900 -2.744 -0.146", "H -2.102 -1.448 1.773", "H -1.287 2.672 4.013", "H 2.219 -1.193 -1.493", "H 2.091 1.006 0.205", "H 1.952 2.840 -2.003", "H -0.493 -4.958 0.794", "H 1.681 2.374 -3.459", "H -1.795 2.543 -1.603", "H 0.709 1.194 0.967"], "saddle 1": ["O 2.115 -0.414 -2.060", "Zr 0.295 0.506 -1.816", "O -0.455 0.366 -3.650", "O -1.306 1.929 -1.198", "O -0.492 -0.989 -0.824", "Zr -0.041 -2.288 0.611", "O -0.199 -4.218 0.201", "O -2.139 -2.207 1.304", "O 2.055 -2.182 -0.191", "O -1.901 2.203 1.236", "P -1.615 1.074 2.222", "O -1.642 1.729 3.716", "O -2.712 0.020 2.296", "O -0.225 0.466 2.007", "O 1.315 2.493 -2.564", "O 1.185 1.365 0.097", "O 0.691 -2.057 2.457", "H 2.943 -0.005 -2.348", "H -0.555 0.905 -4.445", "H -1.547 2.051 -0.194", "H -0.515 -4.598 -0.632", "H -2.414 -1.292 1.735", "H 2.807 -2.153 0.419", "H -2.431 -2.911 1.905", "H -1.023 2.470 3.814", "H 2.216 -1.499 -0.929", "H 2.105 1.105 0.256", "H 1.958 2.928 -1.981", "H 0.544 -1.126 2.725", "H 1.710 2.498 -3.452", "H -1.370 2.796 -1.626", "H 0.643 1.037 0.909"], "intermediate 1": ["O -1.949 -1.797 0.212", "Zr -1.448 -0.149 1.698", "O 0.455 -1.391 1.753", "O -1.087 0.763 3.441", "O -0.555 1.063 0.444", "Zr 0.507 1.848 -1.043", "O 2.133 2.362 -2.712", "O 1.124 3.584 -0.249", "O 2.457 0.982 -0.014", "O -0.231 -2.342 -1.638", "P 1.027 -1.510 -1.682", "O 1.887 -1.578 -0.420", "O 0.750 -0.024 -2.029", "O 1.871 -2.114 -2.919", "O -3.380 0.367 1.485", "O -2.008 -1.967 3.114", "O -0.969 2.548 -2.208", "H -2.822 -1.751 -0.206", "H 0.409 -2.262 2.175", "H -1.292 0.503 4.349", "H 2.090 1.851 -3.537", "H 1.980 3.939 0.023", "H 2.398 -0.014 -0.059", "H -2.442 -1.745 3.954", "H 1.023 -1.496 0.923", "H -1.278 -2.019 -0.521", "H -3.978 0.135 0.762", "H -2.531 -2.686 2.724", "H 2.216 3.292 -2.978", "H 2.723 -1.670 -3.063", "H 2.568 1.211 0.922", "H -1.649 2.068 -2.701"], "saddle 2": ["O 2.539 0.221 0.605", "Zr 1.268 0.062 -0.987", "O 0.360 -1.778 -0.493", "O 2.154 1.420 -2.158", "O -0.259 1.024 -0.080", "Zr -1.043 0.966 1.907", "O -0.233 -1.228 1.998", "O -1.387 0.663 3.847", "O -1.709 2.848 1.863", "O -2.667 -0.002 1.015", "P -3.003 -0.430 -0.444", "O -2.293 -1.837 -0.692", "O -4.456 -0.574 -0.723", "O -2.273 0.610 -1.362", "O -0.144 -0.205 -2.865", "O 2.667 -1.393 -2.143", "O 1.104 1.423 2.400", "H 3.448 0.543 0.514", "H 0.693 -2.645 -0.767", "H 2.435 1.465 -3.081", "H 0.049 -1.580 1.102", "H -1.147 0.084 4.580", "H -1.765 3.428 1.090", "H 3.147 -1.084 -2.928", "H -1.286 -1.820 -0.633", "H 1.394 1.239 3.307", "H 2.455 -2.328 -2.296", "H 0.036 0.410 -3.594", "H 0.506 -1.385 2.605", "H -1.069 -0.016 -2.576", "H -1.284 0.924 -0.783", "H 1.763 0.975 1.771"], "intermediate 2": ["O -0.759 2.234 0.628", "Zr -1.902 0.624 0.173", "O -3.659 1.427 -0.237", "O -2.076 -0.005 2.106", "O -0.234 -0.726 -0.065", "Zr 1.698 -1.029 0.922", "O 3.309 -0.584 1.992", "O 0.392 -0.588 2.701", "O 1.690 1.347 0.592", "O 2.264 1.212 -2.148", "P 2.052 -0.371 -2.415", "O 0.570 -0.619 -2.690", "O 2.407 -1.023 -1.026", "O 2.991 -0.779 -3.504", "O -2.962 -1.313 -0.569", "O -1.403 0.936 -2.044", "O 1.627 -2.992 1.180", "H -0.887 3.129 0.282", "H -4.398 1.373 -0.856", "H 2.056 1.444 -1.211", "H 3.731 0.210 2.348", "H 0.729 -0.007 3.400", "H 2.290 1.868 1.146", "H -0.590 -0.374 2.569", "H -0.074 -0.910 -1.023", "H 0.779 1.779 0.642", "H -0.629 0.395 -2.406", "H -3.748 -1.253 -1.135", "H 2.020 -3.610 1.811", "H -2.428 -2.048 -0.912", "H -2.733 -0.634 2.439", "H -2.122 0.885 -2.692"], "saddle 3": ["O -1.715 1.164 -0.940", "Zr -0.264 2.101 0.546", "O 1.278 1.092 -0.701", "O 0.111 3.589 -1.198", "O -0.612 0.425 1.662", "Zr 0.808 -2.082 1.130", "O 1.622 -3.899 1.202", "O 0.398 -2.033 3.075", "O 2.314 -0.729 0.959", "O 0.676 -2.147 -0.967", "P -0.104 -1.570 -2.176", "O -0.082 -2.703 -3.322", "O -1.549 -1.319 -1.748", "O 0.599 -0.379 -2.777", "O 1.188 2.827 1.687", "O -1.719 3.352 1.031", "O -1.436 -1.919 0.846", "H -2.647 1.409 -0.842", "H 1.766 0.429 -0.128", "H 0.623 3.300 -1.971", "H 2.030 -4.299 0.419", "H -0.290 -1.786 3.704", "H 2.654 -0.281 1.748", "H -2.377 3.912 0.599", "H -0.558 -3.516 -3.080", "H -1.636 -1.788 -0.126", "H 1.031 0.600 -1.544", "H -0.640 4.099 -1.542", "H -1.690 0.208 -1.260", "H 2.086 2.535 1.891", "H -0.338 0.415 2.591", "H -1.527 -1.009 1.232"], "the products' complex": ["O 3.455 -1.305 1.525", "Zr 1.791 0.314 1.562", "O 3.102 1.757 1.523", "O 1.712 -0.072 3.505", "O 0.498 -1.492 1.173", "Zr -1.731 -0.151 -2.124", "O -0.611 1.687 -1.234", "O -2.166 1.194 -3.544", "O -2.584 -1.696 -3.032", "O -1.688 -1.127 -0.102", "P -2.927 -0.378 0.499", "O -4.016 -1.226 1.058", "O -2.385 0.564 1.662", "O -3.315 0.479 -0.744", "O 2.032 -0.002 -0.639", "O 0.074 1.449 1.319", "O 0.246 -0.751 -2.296", "H 3.623 -1.765 0.686", "H 3.748 2.374 1.162", "H 1.398 -0.815 4.037", "H -0.316 1.615 -0.280", "H -2.101 2.158 -3.558", "H -3.045 -1.847 -3.867", "H -0.383 -1.375 0.681", "H 2.550 0.673 -1.104", "H -1.107 2.517 -1.298", "H 1.304 -0.326 -1.296", "H 3.440 -1.990 2.213", "H -1.450 0.918 1.525", "H 0.100 2.360 1.653", "H 0.333 -2.082 1.924", "H 0.420 -1.658 -2.588"], "saddle 4": ["O 2.536 0.649 -0.332", "Zr 1.159 -0.009 -1.707", "O 0.465 -1.764 -0.689", "O 2.362 -1.072 -2.876", "O -0.344 0.953 -0.192", "Zr -0.435 0.675 2.171", "O 1.633 1.457 1.907", "O -0.364 0.298 4.113", "O -1.172 2.494 2.257", "O -2.059 -0.453 1.599", "P -2.780 -1.003 0.325", "O -2.012 -2.338 -0.079", "O -4.219 -1.314 0.542", "O -2.493 0.037 -0.799", "O 1.029 1.659 -2.815", "O -0.818 -0.538 -2.862", "O 0.739 -1.210 1.788", "H 3.472 0.409 -0.374", "H 0.886 -2.586 -0.984", "H 2.686 -1.980 -2.810", "H 2.070 1.164 1.021", "H -0.132 -0.513 4.586", "H -1.279 3.335 1.796", "H -1.018 0.040 -3.614", "H -1.049 -2.159 -0.346", "H 0.701 -1.518 0.814", "H -1.594 -0.460 -2.250", "H 0.333 2.047 -3.362", "H 1.747 2.417 1.984", "H -0.308 1.912 -0.344", "H -1.411 0.602 -0.525", "H 1.670 -1.230 2.058"], "intermediate 3": ["O 2.510 0.598 -0.402", "Zr 1.170 -0.102 -1.796", "O 0.498 -1.812 -0.707", "O 2.381 -1.144 -2.963", "O -0.324 0.972 -0.229", "Zr -0.413 0.620 2.192", "O 1.642 1.414 1.856", "O -0.321 0.190 4.123", "O -1.133 2.430 2.279", "O -2.025 -0.465 1.568", "P -2.775 -1.043 0.311", "O -1.991 -2.385 -0.070", "O -4.191 -1.398 0.618", "O -2.556 -0.040 -0.836", "O 1.013 1.559 -2.910", "O -0.869 -0.589 -2.812", "O 0.762 -1.244 1.766", "H 3.453 0.386 -0.453", "H 0.916 -2.644 -0.976", "H 2.743 -2.035 -2.860", "H 2.061 1.115 0.963", "H -0.493 0.778 4.872", "H -1.231 3.370 2.092", "H -1.088 -0.016 -3.564", "H -1.039 -2.202 -0.352", "H 0.722 -1.548 0.789", "H -1.623 -0.485 -2.162", "H 0.289 1.982 -3.390", "H 1.748 2.376 1.918", "H -0.250 1.930 -0.377", "H -1.281 0.701 -0.520", "H 1.694 -1.270 2.035"], "saddle 5": ["O 2.596 0.615 -0.289", "Zr 1.503 -0.234 -1.798", "O -0.436 -0.975 -2.776", "O 2.802 -1.553 -2.512", "O -0.103 1.129 -0.896", "Zr -0.474 0.550 2.322", "O 1.482 1.551 1.846", "O 0.833 -1.044 2.131", "O -0.787 0.442 4.273", "O -1.972 -0.495 1.404", "P -2.476 -1.179 0.094", "O -4.035 -1.492 0.351", "O -2.344 -0.202 -1.069", "O -1.821 -2.515 -0.127", "O 1.697 1.045 -3.309", "O 0.737 -1.760 -0.363", "O -1.178 2.378 1.903", "H 3.533 0.392 -0.182", "H -1.260 -0.771 -2.243", "H 3.080 -2.411 -2.161", "H 1.965 1.186 1.022", "H 1.767 -0.967 2.374", "H -1.268 1.119 4.772", "H 0.845 -1.508 0.613", "H -4.583 -0.698 0.473", "H -0.831 3.194 1.521", "H -0.182 -2.146 -0.404", "H 1.135 1.700 -3.742", "H 1.452 2.515 1.745", "H -0.034 1.968 -0.419", "H -1.049 0.803 -0.881", "H -0.594 -0.639 -3.672"], "intermediate 4": ["O 0.546 -2.441 1.664", "Zr 0.730 -0.484 2.264", "O 0.135 1.734 2.395", "O 2.734 1.613 -1.847", "O 1.607 0.173 0.638", "Zr 1.015 0.908 -1.120", "O 0.052 1.735 -3.056", "O 2.223 -0.601 3.553", "O -1.583 0.233 -4.504", "O -0.936 -0.250 -1.085", "P -0.383 -1.531 -1.792", "O -0.381 -2.737 -0.764", "O 1.074 -1.068 -2.078", "O -1.161 -1.971 -2.996", "O -1.442 -0.475 1.464", "O -0.630 -0.599 4.165", "O 0.075 2.451 -0.121", "H 1.238 -3.094 1.850", "H 2.344 -0.849 4.479", "H 3.090 1.779 -2.730", "H 0.647 2.189 -3.672", "H -0.665 1.971 2.889", "H -1.526 -0.223 4.154", "H -1.381 -0.390 0.463", "H 0.016 -2.584 0.160", "H -1.506 -0.624 -4.004", "H -1.957 -1.278 1.637", "H 0.037 2.119 1.461", "H -0.588 1.200 -3.615", "H -0.248 -0.372 5.028", "H -2.510 0.501 -4.411", "H -0.667 2.964 -0.470"], "intermediate 5": ["O -1.849 -0.362 3.819", "Zr -0.266 -0.716 2.649", "O -0.859 -2.419 1.663", "O 0.920 -1.322 4.100", "O -1.263 0.380 1.018", "Zr -0.602 1.216 -0.806", "O 0.256 1.914 -2.771", "O -2.065 2.505 -1.040", "O 0.878 0.173 -4.630", "O -1.534 -0.473 -1.822", "P -0.319 -1.450 -1.842", "O -0.597 -2.685 -0.899", "O 0.756 -0.523 -1.180", "O 0.048 -1.973 -3.197", "O 0.663 1.366 2.739", "O 1.586 -0.977 1.263", "O 0.886 2.158 0.227", "H -2.736 -0.076 3.563", "H -0.631 -3.286 2.031", "H 1.807 -1.423 4.464", "H -0.165 2.676 -3.199", "H -2.784 2.829 -1.596", "H 2.326 -0.377 1.446", "H 1.834 0.108 -4.776", "H -0.714 -2.517 0.104", "H 0.619 -0.677 -4.183", "H 1.503 1.446 3.217", "H 0.811 1.751 1.817", "H 0.527 1.271 -3.503", "H 1.363 -0.852 0.295", "H -2.219 0.212 1.048", "H 1.821 2.102 -0.019"], "saddle 6": ["O -0.446 -1.246 3.698", "Zr -0.943 -0.415 1.961", "O 0.963 0.834 2.226", "O -2.291 -1.785 1.210", "O -0.828 0.514 -0.006", "Zr -0.572 -0.066 -2.073", "O -0.049 -1.289 -3.530", "O -1.930 1.092 -2.898", "O 0.598 -1.866 1.038", "O 1.741 -0.794 -1.015", "P 2.176 0.663 -1.182", "O 2.380 1.461 0.080", "O 1.073 1.269 -2.110", "O 3.573 0.742 -1.965", "O -2.186 0.984 2.644", "O 0.070 3.128 0.284", "O -1.736 -1.781 -1.288", "H 0.320 -1.475 4.238", "H 1.530 1.044 1.425", "H -3.238 -1.656 1.368", "H -0.085 3.640 -0.524", "H -2.284 1.112 -3.799", "H 1.253 -2.230 1.653", "H 0.970 2.754 0.172", "H 1.563 0.536 2.926", "H 1.110 -1.471 0.265", "H -1.604 -2.673 -1.642", "H -2.413 1.242 3.548", "H 0.349 -2.157 -3.680", "H 3.580 0.263 -2.811", "H -0.631 1.480 0.090", "H -2.013 -1.853 -0.305"], "saddle 7": ["O -1.587 -1.408 0.242", "Zr -1.124 -0.115 2.057", "O 0.161 -1.647 2.480", "O -1.473 0.734 3.821", "O 0.274 1.027 1.293", "Zr 1.038 1.568 -0.461", "O 1.610 1.629 -2.676", "O 1.971 3.259 -0.027", "O -3.156 -1.160 2.513", "O 0.443 -1.100 -1.249", "P 1.877 -1.393 -0.792", "O 1.852 -2.275 0.535", "O 2.459 0.018 -0.413", "O 2.752 -2.106 -1.786", "O -2.469 1.281 0.818", "O 3.099 -0.272 -3.756", "O -0.853 2.005 -1.141", "H -2.373 -1.167 -0.273", "H 1.200 -1.996 1.255", "H -2.143 0.598 4.505", "H 0.973 1.950 -3.333", "H 1.945 3.807 0.771", "H -3.545 -1.171 3.402", "H 2.724 -0.612 -4.583", "H -0.126 -2.476 2.892", "H -0.788 -1.341 -0.398", "H -1.963 1.591 -0.002", "H -3.338 0.973 0.519", "H 2.164 0.914 -3.121", "H 3.014 -1.018 -3.101", "H -3.461 -1.960 2.058", "H -1.157 1.864 -2.049"]}, "run_times": ["search by a learned potential (OrbMol-v2) plus a model of solvation (32 atoms): 1,011 s on 32 vCPUs (AMD EPYC).", "convergence of saddles, with the descents to their ends, by B3LYP-D4 in C-PCM water, in PySCF, 22 runs (32 atoms): 722 to 3,582 s each on 16 vCPUs (AMD EPYC, Intel Xeon).", "relaxation of the lowest candidates by B3LYP-D4 in C-PCM water, in PySCF, 12 runs (32 atoms): 671 to 1,592 s each on 16 vCPUs (AMD EPYC, Intel Xeon).", "search by a learned potential (OrbMol-v2) plus a model of solvation, 6 runs (14 to 32 atoms): 165 to 4,159 s each on 16 vCPUs (AMD EPYC, Intel Xeon).", "vibrations by B3LYP-D4 in C-PCM water, in PySCF, 15 runs (32 atoms): 1,525 to 2,790 s each on 32 vCPUs (AMD EPYC, Intel Xeon).", "def2-TZVPD single points in PySCF, in four functionals in SMD water, and in ωB97M-V also in C-PCM and a vacuum, 26 runs (32 atoms): 1,399 to 2,254 s each on 8 vCPUs (AMD EPYC, Intel Xeon).", "relaxation of the lowest candidates by B3LYP-D4 in C-PCM water, in PySCF, 2 runs (14 to 15 atoms): 233 to 240 s each on 8 vCPUs (AMD EPYC).", "vibrations by B3LYP-D4 in C-PCM water, in PySCF, 4 runs (14 to 17 atoms): 203 to 340 s each on 16 vCPUs (AMD EPYC).", "relaxation of the lowest candidates by B3LYP-D4 in C-PCM water, in PySCF, 4 runs (8 to 17 atoms): 66 to 276 s each on 4 vCPUs (AMD EPYC, Intel Xeon).", "def2-TZVPD single points in PySCF, in four functionals in SMD water, and in ωB97M-V also in C-PCM and a vacuum, 6 runs (8 to 17 atoms): 120 to 511 s each on 4 vCPUs (AMD EPYC, Intel Xeon).", "search by a learned potential (OrbMol-v2) plus a model of solvation, 2 runs (8 to 9 atoms): 161 to 228 s each on 4 vCPUs (AMD EPYC).", "vibrations by B3LYP-D4 in C-PCM water, in PySCF, 2 runs (8 to 9 atoms): 79 to 128 s each on 4 vCPUs (AMD EPYC)."]}